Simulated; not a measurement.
{"formula": "Nb3Au", "space_group": "Pm-3n", "property": "a calculation that gave no result", "of": "the elastic constants, and the bulk, shear and Young's moduli, in HSE06", "method": {"name": "small strains in HSE06, starting from the crystal as relaxed in HSE06+D3", "program": "dft", "in_general": "The crystal is relaxed in HSE06, with D3 dispersion if its ground state is in HSE06+D3 or has layers, chains or molecules, and strained slightly along each independent direction, in its magnetic order. Each cell's atoms are relaxed on a coarse k-mesh, and r²SCAN's change of stress on a fine one corrects for that, except in magnetic, correlated or nearly gapless insulators. The moduli are Hill's means at 0 K. The DFT code relaxes the crystal and each strained cell's atoms, and gives the stresses. Our own scripts combine them and fit the constants."}, "notes": ["Its times may leave out other runs that it had begun."], "structure": {"cell": {"a": 5.126}, "sites": [["Nb", "6c", 0.25, 0, 0.5], ["Au", "2a", 0, 0, 0]], "relaxed_in": "HSE06+D3", "starting_structure": "a measured one from the Crystallography Open Database"}, "notes_on_the_results": {"notes": ["The electrons did not reach self-consistency."]}, "run_times": {"this_calculation": ["r²SCAN+rVV10 relaxation in a fixed cell for the elastic constants, with its SCF unconverged, 4 runs (8 atoms, 13×13×13 k-mesh, spin-polarised): 2.2 to 4.5 min each on 16 vCPUs, summing to 12 min."]}}